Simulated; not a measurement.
{"formula": "C20H34N4O18U2", "space_group": "P-1", "property": "orbital make-up of the electronic states", "method": {"name": "r²SCAN+rVV10, with Löwdin's projections of the states", "program": "our DFT code", "known_error": "In our tests on 61 crystals, our DFT code and VASP agreed within 0.05 eV on a centre and 1 point on a share nine times in ten, but another choice of orbitals often changes a share by 10 to 60% of itself, and typically moves a centre by 0.1 eV, or by 0.3 for an early metal's d and 0.7 for a metal's p."}, "notes": ["Our DFT code projects the states on free atoms' orbitals, made orthogonal by Löwdin's method, and our own script averages over energy, so counts and shares are approximate.", "A shell's centre is the mean energy of the middle 80% of its filled states, over all its element's atoms, and its marks are the means around their 10% and 90% points. Its count includes its share of the bonds, so a formally empty shell has one too.", "Energies are from the valence-band top, and states are counted down to −12 eV. A shell may have gaps between its marks, so its centre is a mean and needn't be a level. Weight in a distant band can pull a mark far out, and the centre too.", "In reality the 5f states of U are much changed by spin–orbit coupling and by correlation, which are left out, so their figures are only a rough guide.", "The shares of the highest filled and the lowest empty state are means over any states that are degenerate with them. Those within 0.3 eV can differ, since a flatter band nearby can outweigh that state.", "The rest of the states lies in shells that aren't named, such as most elements' outer s, or in no orbital, as between the atoms. Most metals' empty p shells aren't projected on, so their neighbours' counts and shares take in part of that weight.", "The d shell of U is wide enough to take in part of the neighbours' states, so its weight in the filled states can be too high.", "The remaining notes are on the crystal's structure and ground state.", "The gap in r²SCAN+rVV10 is typically 20 to 30% too narrow, by our tests.", "With spin–orbit coupling a gap in r²SCAN+rVV10 is usually too narrow, so it needn't be nearer the real one than the gap without."], "caution": "Some of these results are doubtful; see the notes after them.", "structure": {"cell": {"a": 8.542, "b": 8.451, "c": 10.515, "alpha": 72.65, "beta": 77.18, "gamma": 81.11}, "sites": [["N", "2i", 0.071, 0.1543, 0.1467], ["N", "2i", 0.2129, 0.0063, 0.7588], ["H", "2i", 0.0245, 0.1177, 0.3583], ["H", "2i", 0.0536, 0.2404, 0.8801], ["H", "2i", 0.0757, 0.6244, 0.8264], ["H", "2i", 0.0697, 0.6405, 0.5015], ["H", "2i", 0.1015, 0.0642, 0.7388], ["H", "2i", 0.1059, 0.7017, 0.9569], ["H", "2i", 0.1508, 0.9408, 0.972], ["H", "2i", 0.1961, 0.3599, 0.0224], ["H", "2i", 0.2009, 0.2111, 0.2768], ["H", "2i", 0.2137, 0.8387, 0.6504], ["H", "2i", 0.2527, 0.2893, 0.8164], ["H", "2i", 0.2308, 0.7117, 0.4921], ["H", "2i", 0.3122, 0.1658, 0.0552], ["H", "2i", 0.3354, 0.7679, 0.7746], ["H", "2i", 0.3522, -0.0143, 0.905], ["H", "2i", 0.4037, 0.165, 0.6789], ["H", "2i", 0.4146, 0.0062, 0.5994], ["U", "2i", 0.3164, 0.5627, 0.2821], ["C", "2i", 0.0809, 0.7396, 0.8539], ["C", "2i", 0.1267, 0.1175, 0.2747], ["C", "2i", 0.1774, 0.2042, 0.8977], ["C", "2i", 0.1952, 0.2263, 0.0321], ["C", "2i", 0.2186, 0.9476, 0.3166], ["C", "2i", 0.2182, 0.8294, 0.755], ["C", "2i", 0.2274, 0.0257, 0.8926], ["C", "2i", 0.2452, 0.2185, 0.5378], ["C", "2i", 0.3326, 0.0962, 0.6435], ["C", "2i", 0.4871, 0.5932, 0.9656], ["O", "2i", 0.0957, 0.2322, 0.5608], ["O", "2i", 0.1293, 0.5285, 0.2513], ["O", "2i", 0.1856, 0.6063, 0.5004], ["O", "2i", 0.2352, 0.8494, 0.2417], ["O", "2i", 0.2678, 0.911, 0.4261], ["O", "2i", 0.3383, 0.2988, 0.435], ["O", "2i", 0.408, 0.6823, 0.0385], ["O", "2i", 0.453, 0.3596, 0.1579], ["O", "2i", 0.4948, 0.4016, 0.6915]], "relaxed_in": "r²SCAN+rVV10", "starting_structure": "a measured one from the Crystallography Open Database"}, "values": {"filled_shells": {"N 2p": {"electrons_per_atom": 3.3, "centre_eV": -5.57, "lower_mark_eV": -10.3, "upper_mark_eV": -0.1}, "H 1s": {"electrons_per_atom": 0.6, "centre_eV": -5.66, "lower_mark_eV": -9.7, "upper_mark_eV": -2.8}, "U 6d": {"electrons_per_atom": 1.7, "centre_eV": -4.6, "lower_mark_eV": -8.0, "upper_mark_eV": -2.9}, "U 5f": {"electrons_per_atom": 2.5, "centre_eV": -2.72, "lower_mark_eV": -4.5, "upper_mark_eV": -1.5}, "C 2p": {"electrons_per_atom": 2.6, "centre_eV": -5.69, "lower_mark_eV": -9.1, "upper_mark_eV": -3.0}, "O 2p": {"electrons_per_atom": 4.6, "centre_eV": -3.84, "lower_mark_eV": -7.6, "upper_mark_eV": -1.5}}, "shares_within_0.3_eV_of_the_valence_band_top_percent": {"N 2p": 60, "H 1s": 16, "C 2p": 9, "O 2p": 6, "the rest": 8}, "shares_within_0.3_eV_of_the_conduction_band_bottom_percent": {"U 5f": 94, "O 2p": 3, "C 2p": 1, "U 6d": 1, "the rest": 1}, "shares_of_the_highest_filled_state_percent": {"N 2p": 60, "H 1s": 15, "C 2p": 10, "O 2p": 7, "the rest": 8}, "shares_of_the_lowest_empty_state_percent": {"U 5f": 98, "C 2p": 1, "O 2p": 1}}, "ground_state": {"method": "r²SCAN+rVV10", "program": "our DFT code", "energy_above_hull_meV_per_atom": 159, "magnetic_order": "none"}, "notes_on_the_results": {"notes": ["What a shell has below the lowest energy that is counted, as in the 2s bands of N, O and F, is left out, so its count can be short. That limit may run through a band here, so the marks and centres of N 2p may depend on it.", "The remaining notes are on the crystal's structure and ground state.", "The ground state's band edges weren't searched for again with spin–orbit coupling, so its gap with that may be too wide."]}, "run_times": {"this_property": ["Our DFT code, r²SCAN+rVV10 single point with density of states (78 atoms, 3×3×3 k-mesh, 294-point k-mesh for the density of states): 4.0 min on 16 vCPUs (AMD EPYC)."]}}